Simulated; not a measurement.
{"formula": "Rb2DyBiSe4", "space_group": "P2/m", "property": "refractive index and optical absorption", "method": {"name": "r²SCAN+rVV10 by independent particles, moved to HSE06's gap, without excitons, local fields, phonons or spin–orbit coupling", "program": "our DFT code", "known_error": "We have no test with 4f electrons held in the core, and in our tests on 54 other crystals with direct gaps over 1.2 eV, it missed the refractive index measured below the gap by 3% on average."}, "notes": ["The onsets share the error of HSE06's gap. In our tests on 56 compounds of Tl, Pb or Bi, HSE06 without spin–orbit coupling missed the measured gap by 0.5 eV on average, and was usually too wide.", "Coordinates of k are in the reciprocal axes of the conventional cell.", "The remaining notes are on the crystal's structure and ground state.", "Dy is calculated as trivalent, with its 4f electrons held in the core, so their moment and levels are left out. Its PAW file is pslibrary's, regenerated with an added f projector that was set by agreement with VASP.", "Without spin–orbit coupling, the gap in r²SCAN+rVV10 of a compound of Pb, Bi or Po can be far wider than the real one, as it is in PbTe and Bi₂Te₃."], "structure": {"cell": {"a": 7.38, "b": 4.232, "c": 8.259, "beta": 107.07}, "sites": [["Rb", "1a", 0, 0, 0], ["Rb", "1e", 0.5, 0.5, 0], ["Dy", "1f", 0, 0.5, 0.5], ["Bi", "1g", 0.5, 0, 0.5], ["Se", "2m", 0.2262, 0, 0.6987], ["Se", "2n", 0.2585, 0.5, 0.2975]], "relaxed_in": "r²SCAN+rVV10", "starting_structure": "a calculated one from the Alexandria database"}, "values": {"refractive_index_at_long_wavelengths": 2.58, "electronic_permittivity": 6.67, "refractive_index_at_589_nm": 2.86, "refractive_index_at_589_nm_by_polarisation": {"nearly perpendicular to the ab plane": 2.63, "at 5° from a": 2.96, "along b": 2.97}, "birefringence_at_long_wavelengths": 0.217, "birefringence_at_589_nm": 0.345, "abbe_number": null, "onset_of_direct_absorption_at_1_per_μm_eV": 2.73, "onset_above_band_gap_eV": 0.3, "onset_of_direct_absorption_at_10_per_μm_eV": 3.19, "direct_absorption_at_589_nm_per_μm": 0, "efficiency_of_an_ideal_solar_cell_0.5_μm_thick_by_direct_absorption_percent": 8.0}, "ground_state": {"method": "r²SCAN+rVV10", "program": "our DFT code", "energy_above_hull_meV_per_atom": 0, "magnetic_order_without_4f_moments": "none"}, "notes_on_the_results": {"notes": ["Every transition is moved up by 0.31 eV, which makes the least direct gap 2.57 eV, as in HSE06. The band gap in HSE06 is 2.43 eV, and without phonons nothing is absorbed between the two.", "The transition across r²SCAN+rVV10's least direct gap, at the zone-boundary point k = (0.5, 0, 0), is allowed: its Kane energy 2|p|²/m is 1.64 eV, as a mean over polarisations.", "Some polarisation reaches 1 per μm at 2.59 eV, and at 3.02 eV all of them do, a spread of 0.43 eV. The first polarisation lies perpendicular to the bc plane and the last at 17° from c, 73° apart.", "Up to 10 eV, the mean ε₂, smoothed by 0.1 eV, has peaks of 13 at 3.8 eV and 5.2 at 6.6 eV.", "The mean index rises by 0.2917 from 656 to 486 nm, for an Abbe number of 6.4, which doesn't count, since the crystal absorbs at or near those wavelengths.", "Sunlight (AM1.5G) offers 7.1 mA/cm² above the band gap of 2.43 eV, of which a film 500 nm thick on a mirror, with no reflection at its front, absorbs 4.1 by direct transitions. With only the radiative loss of a perfect absorber with that gap, a film's efficiency would be 8.0%.", "With Bi, spin–orbit coupling could lower the edge by anything from almost nothing to about 1.2 eV, and no value from this spectrum is corrected for that. If p, d or f levels of Bi form a band edge, spin–orbit coupling mixes them, which can shrink the spread between polarisations. The 4f electrons of Dy are held in the core, so every transition from or to them is missing, and the real crystal can absorb light below these onsets."]}, "run_times": {"this_property": ["Our DFT code, HSE06 single point with band energies (8 atoms, 48 k-points, bands at 6 k-points): 2.3 min on 16 vCPUs (Intel Xeon).", "Our DFT code, r²SCAN+rVV10 single point with independent-particle optics (8 atoms, 72 k-points, 36-point k-mesh for the optics, 103 bands, k·p interpolation between the k-points): 97 s on 4 vCPUs (Intel Xeon).", "Our DFT code, r²SCAN+rVV10 single point with independent-particle optics (8 atoms, 72 k-points, 1 k-point for the optics, 21 empty bands): 46 s on 4 vCPUs (Intel Xeon).", "Together these used 46 vCPU-minutes."]}}